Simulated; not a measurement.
{"formula": "CmZnAl3", "space_group": "I4mm", "property": "orbital make-up of the electronic states", "method": {"name": "r²SCAN, with Löwdin's projections of the states", "program": "our DFT code", "known_error": "In our tests on 61 crystals, our DFT code and VASP agreed within 0.05 eV on a centre and 1 point on a share nine times in ten, but another choice of orbitals often changes a share by 10 to 60% of itself, and typically moves a centre by 0.1 eV, or by 0.3 for an early metal's d and 0.7 for a metal's p."}, "notes": ["Our DFT code projects the states on free atoms' orbitals, made orthogonal by Löwdin's method, and our own script averages over energy, so counts and shares are approximate.", "A shell's centre is the mean energy of the middle 80% of its filled states, over all its element's atoms, and its marks are the means around their 10% and 90% points. Its count includes its share of the bonds, so a formally empty shell has one too.", "In our tests against measurement (in arXiv:1505.05245 and arXiv:2007.11150), r²SCAN put the d states of Zn and Cd 1.6 to 3.2 eV too high.", "Energies are from the Fermi level, and states are counted down to −12 eV, or −17 for Cm 6d, Zn 3d and Al 3p. A shell may have gaps between its marks, so its centre is a mean and needn't be a level. Weight in a distant band can pull a mark far out, and the centre too.", "In reality the 5f states of Cm are much changed by spin–orbit coupling and by correlation, which are left out, so their figures are only a rough guide.", "Densities of states are of both spins, and are converged to about 5%, except beside narrow peaks and in dips. Those at the Fermi level are averaged over about 0.1 eV, so beside a steep edge they take in its tail.", "The rest of the states lies in shells that aren't named, such as most elements' outer s, or in no orbital, as between the atoms. Most metals' empty p shells aren't projected on, so their neighbours' counts and shares take in part of that weight.", "The d shell of Cm is wide enough to take in part of the neighbours' states, so its weight in the filled states and at the Fermi level can be too high.", "The remaining notes are on the crystal's structure and ground state.", "Nearly all the compounds of Cm from which the hull is built are copies of like elements' compounds, so a missing competing phase is likelier than usual.", "r²SCAN can choose the wrong magnetic order in a metal."], "values": {"filled_shells": {"Cm 6d": {"electrons_per_atom": 2.6, "centre_eV": -2.73, "lower_mark_eV": -6.9, "upper_mark_eV": -0.6}, "Cm 5f": {"electrons_per_atom": 7.1, "centre_eV": -3.91, "lower_mark_eV": -4.1, "upper_mark_eV": -3.6}, "Zn 3d": {"electrons_per_atom": 9.9, "centre_eV": -8.15, "lower_mark_eV": -8.3, "upper_mark_eV": -7.9}, "Al 3p": {"electrons_per_atom": 2.3, "centre_eV": -3.64, "lower_mark_eV": -7.8, "upper_mark_eV": -1.2}}, "states_at_the_fermi_level_per_eV_per_atom": 0.35, "mean_states_per_eV_per_atom_in_ranges_from_the_fermi_level": {"−1.5 to 0 eV": 0.3, "−0.3 to 0 eV": 0.28, "0 to 0.3 eV": 0.4, "0 to 1.5 eV": 1.01}, "shares_at_the_fermi_level_percent": {"Cm 6d": 32, "Al 3p": 28, "Cm 5f": 12, "Zn 3d": 1, "the rest": 26}, "states_at_the_fermi_level_per_eV_per_atom_of_its_element": {"Cm 6d": 0.56, "Cm 5f": 0.22, "Zn 3d": 0.012, "Al 3p": 0.16}}, "structure": {"cell": {"a": 4.168, "c": 10.996}, "sites": [["Cm", "2a", 0, 0, 0], ["Zn", "2a", 0, 0, 0.3872], ["Al", "2a", 0, 0, 0.6067], ["Al", "4b", 0, 0.5, 0.2541]], "relaxed_in": "r²SCAN", "starting_structure": "a guess, made by putting other elements into another crystal's structure, with its cell estimated from like compounds, by learned potentials and a fit to DFT's volumes"}, "ground_state": {"method": "r²SCAN", "program": "our DFT code", "energy_above_hull_meV_per_atom": 10, "magnetic_order": "antiferromagnetic"}, "notes_on_the_results": {"notes": ["Within 1.5 eV of the Fermi level the density of states, per eV and atom and averaged over about 0.1 eV, is highest (2.77) at +1.45 eV. Within 1.5 eV of the Fermi level it is lowest (0.20) at −0.55 eV."]}, "run_times": {"this_property": ["Our DFT code, r²SCAN single point with density of states (10 atoms, 324 k-points, 1,536-point k-mesh for the density of states, spin-polarised): 38 s on 16 vCPUs (AMD EPYC)."]}}